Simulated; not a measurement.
{"formula": "Ba2Ca3Pt2", "space_group": "C2/m", "property": "orbital make-up of the electronic states", "method": {"name": "r²SCAN, with Löwdin's projections of the states", "program": "our DFT code", "known_error": "In our tests on 61 crystals, our DFT code and VASP agreed within 0.05 eV on a centre and 1 point on a share nine times in ten, but another choice of orbitals often changes a share by 10 to 60% of itself, and typically moves a centre by 0.1 eV, or by 0.3 for an early metal's d and 0.7 for a metal's p."}, "notes": ["Our DFT code projects the states on free atoms' orbitals, made orthogonal by Löwdin's method, and our own script averages over energy, so counts and shares are approximate.", "A shell's centre is the mean energy of the middle 80% of its filled states, over all its element's atoms, and its marks are the means around their 10% and 90% points. Its count includes its share of the bonds, so a formally empty shell has one too.", "Energies are from the Fermi level, and states are counted down to −12 eV, or −17 for Ba 5p. A shell may have gaps between its marks, so its centre is a mean and needn't be a level. Weight in a distant band can pull a mark far out, and the centre too.", "Densities of states are of both spins, and are converged to about 5%, except beside narrow peaks and in dips. Those at the Fermi level are averaged over about 0.1 eV, so beside a steep edge they take in its tail.", "The rest of the states lies in shells that aren't named, such as most elements' outer s, or in no orbital, as between the atoms. Most metals' empty p shells aren't projected on, so their neighbours' counts and shares take in part of that weight.", "The empty d shells of Ba and Ca are projected on for the shares, and not for the counts.", "The d shells of Ba and Ca are wide enough to take in part of the neighbours' states, so their weight at the Fermi level can be too high.", "These states are calculated without spin–orbit coupling, which would split Ba 5p and Pt 5d."], "values": {"filled_shells": {"Ba 5p": {"electrons_per_atom": 6.0, "centre_eV": -14.22, "lower_mark_eV": -14.5, "upper_mark_eV": -14.1}, "Pt 5d": {"electrons_per_atom": 9.5, "centre_eV": -2.94, "lower_mark_eV": -3.2, "upper_mark_eV": -2.7}}, "states_at_the_fermi_level_per_eV_per_atom": 0.52, "mean_states_per_eV_per_atom_in_ranges_from_the_fermi_level": {"−1.5 to 0 eV": 0.52, "−0.3 to 0 eV": 0.55, "0 to 0.3 eV": 0.7, "0 to 1.5 eV": 1.07}, "shares_at_the_fermi_level_percent": {"Ba 5d": 43, "Ca 3d": 24, "Pt 5d": 4, "the rest": 29}, "states_at_the_fermi_level_per_eV_per_atom_of_its_element": {"Ba 5d": 0.78, "Ca 3d": 0.29, "Pt 5d": 0.075}}, "structure": {"cell": {"a": 13.355, "b": 4.213, "c": 9.604, "beta": 117.64}, "sites": [["Ba", "4i", 0.3335, 0, 0.2105], ["Ca", "2a", 0, 0, 0], ["Ca", "4i", 0.133, 0, 0.4233], ["Pt", "4i", 0.3331, 0, 0.7615]], "relaxed_in": "r²SCAN", "starting_structure": "a calculated one from the Alexandria database"}, "ground_state": {"method": "r²SCAN", "program": "our DFT code", "energy_above_hull_meV_per_atom": 74, "magnetic_order": "none"}, "notes_on_the_results": {"notes": ["Within 1.5 eV of the Fermi level the density of states, per eV and atom and averaged over about 0.1 eV, is highest (1.51) at +0.90 eV. Within 1.5 eV of the Fermi level it is lowest (0.22) at the lower end of that range."]}, "run_times": {"this_property": ["Our DFT code, r²SCAN single point with density of states, 2 runs (7 atoms, 9×9×9 k-mesh, 17×17×17 k-mesh for the density of states): 91 s to 1.9 min each on 16 vCPUs (AMD EPYC).", "Of these, the runs added for the analysis of the shells (methods run: r²SCAN) used 24 vCPU-minutes.", "Of these, the runs added for the analysis of the Fermi level (methods run: r²SCAN) used 30 vCPU-minutes.", "A calculation may also rest on runs that weren't added for it."]}}